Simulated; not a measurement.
{"reaction": "Pt(nacnac)2 → Pt(nacnac) + nacnac", "what": "Loss of nacnac from bis(N,N'-dimethyl-2,4-pentanediiminato)platinum as a radical, in the gas", "ligands": {"nacnac": "N,N'-dimethyl-2,4-pentanediiminato"}, "about": "Each species is calculated as one uncharged molecule in vacuum, in its lowest form found, whatever its form in a real solid, liquid or vapour. Molecules are chosen to fill series, and some have never been made.", "series": ["Loss of nacnac from M(nacnac)2 as a radical, in the gas", "Loss of X from PtX2 as a radical, in the gas"], "method": {"program": "The DFT code, in Gaussian basis sets, with all electrons and scalar relativity (X2C).", "structures": "Shapes, conformers and spins were searched with the learned potential OrbMol-v2. The lowest few of each spin were then relaxed in PBE0-D3(BJ), which also gave the harmonic vibrations. That used x2c-TZVPPall on C and H, and the energies' basis on other atoms.", "energies": "Single points on those structures, each with a search for lower electronic states, in x2c-TZVPPall (quadruple zeta from K on) with added diffuse functions, and with no counterpoise correction. Open shells are unrestricted, and so is a singlet where that lowers it. Each species has the spin that is lowest in ωB97M-V, which is the main method. ωB97M(2) is a double hybrid. Its second-order term can fail badly for a partly filled d shell, above all in the first row.", "thermal_terms": "An ideal gas at 1 bar, of rigid rotors with PBE0-D3(BJ)'s unscaled harmonic vibrations. The entropy of modes under about 100 cm⁻¹ is damped by Grimme's formula. Only one conformer counts, so entropies and free energies of floppy molecules are rough. All the methods share these terms, and the spin–orbit shift.", "charges_and_bond_orders": "Intrinsic charges and spin populations come from the DFT code's own form of intrinsic atomic orbitals, and bond orders are Wiberg–Mayer indices in similar orbitals.", "spin_orbit_coupling": "Its shift is that of self-consistent two-component PBE0, in a triple-zeta basis with spin–orbit core potentials on heavy atoms. A light degenerate radical has its first-order lowering instead, and a free F, Cl or Br atom has its hydride's shift plus that lowering (an atom's from the DFT code's built-in PBE atom)."}, "check_against_measurements": "This reaction counts as unchecked, as the check had too few cases like it. On 30 measured transition metals' bond enthalpies (nearly all to F, Cl or methyl, and none of them to Zr or Hf), ωB97M-V is off by a mean of 18 kJ/mol (4.8%), and passes the marks that were set beforehand.", "check_of_the_search": "Of 139 random reactions that were searched again, with 2.5 times the effort and other random starts, 0 of 263 species and 2 of 32 saddles came out over 4 kJ/mol lower. The largest fall in a barrier was 41 kJ/mol (13%). The reaction enthalpies moved by a mean of 0.1 kJ/mol (0.04%). That leaves out 1 whose repeat hadn't ended.", "products_less_reactants": {"enthalpy_at_298_K_kJ_per_mol": {"ωB97M-V": 404.8, "PBE0-D3(BJ)": 400.5, "r²SCAN-D4": 401.2, "ωB97M(2)": 437.8}, "agreement": "The 4 values agree on its sign. They span 37 kJ/mol, or 9% of ωB97M-V's.", "its_parts_kJ_per_mol": {"ωB97M-V electronic energy": 425.0, "spin–orbit shift": -0.9, "PBE0-D3(BJ) zero-point energy": -26.2, "heating to 298 K": 7.0}, "PBE0-D3(BJ)_entropy_at_298_K_J_per_mol_K": 279, "ωB97M-V_Gibbs_energy_at_1_bar_kJ_per_mol": {"298 K": 322, "500 K": 266, "700 K": 212}, "D3(BJ)_dispersion's_part_of_PBE0's_value_kJ_per_mol": 37.8}, "the_broken_bond_in_PBE0-D3(BJ)": {"ligand": "nacnac", "binds": "by 2 of its 2 possible donor atoms", "distances_Å": {"Pt–N": [2.035, 2.035]}, "sum_of_those_bonds'_orders": 0.95, "ligand's_intrinsic_charge_e": -0.36, "ligand's_Bader_charge_e": -0.39, "electronic_energy_to_part_the_unrelaxed_fragments_kJ_per_mol": 506, "their_relaxation_afterwards_kJ_per_mol": {"the rest": -35, "the ligand": -51}}, "ceilings_on_the_rate": {"method": "A rough ceiling, as no path was searched: the equilibrium constant, times the rate at which the two products would rejoin if every collision of hard spheres 5 Å across did so, and at most kT/h. A barrier to rejoining, a change of spin or the need to line up makes the real rate lower, perhaps by powers of ten. It's the forward rate alone, in the high-pressure limit, so a small molecule at a reactor's pressure can be far slower, and a surface far faster. The rates aren't checked against measurements, and an error of 10 kJ/mol changes one 8-fold at 300 °C. The methods share their entropies, whose error can be tenfold too, and isn't in the spread.", "200 °C": {"log10_of_the_rate_per_s": {"ωB97M-V": -20.6, "PBE0-D3(BJ)": -20.1, "r²SCAN-D4": -20.2, "ωB97M(2)": -24.2}, "spread_across_methods_in_powers_of_ten": 4.1, "in_ωB97M-V": {"set_by": "the products' parting", "ΔH_kJ_per_mol": 405, "log10_of_the_prefactor_of_exp(−ΔH/RT)_per_s": 24.1}}, "300 °C": {"log10_of_the_rate_per_s": {"ωB97M-V": -12.9, "PBE0-D3(BJ)": -12.5, "r²SCAN-D4": -12.5, "ωB97M(2)": -15.9}, "spread_across_methods_in_powers_of_ten": 3.4, "in_ωB97M-V": {"set_by": "the products' parting", "ΔH_kJ_per_mol": 404, "log10_of_the_prefactor_of_exp(−ΔH/RT)_per_s": 23.9}}, "400 °C": {"log10_of_the_rate_per_s": {"ωB97M-V": -7.5, "PBE0-D3(BJ)": -7.1, "r²SCAN-D4": -7.2, "ωB97M(2)": -10.0}, "spread_across_methods_in_powers_of_ten": 2.9, "in_ωB97M-V": {"set_by": "the products' parting", "ΔH_kJ_per_mol": 403, "log10_of_the_prefactor_of_exp(−ΔH/RT)_per_s": 23.8}}}, "species": [{"species": "Pt(nacnac)2", "name": "bis(N,N'-dimethyl-2,4-pentanediiminato)platinum", "formula": "C14H26N4Pt", "spin": "singlet", "spins_tried": ["singlet", "triplet"], "starts_relaxed": {"by the learned potential": 38, "by DFT, until clearly higher": 2}, "in_PBE0-D3(BJ)": {"bonds_to_the_centre": [{"ligand": "nacnac", "count": 2, "binds": "by 2 of its 2 possible donor atoms", "distances_Å": {"Pt–N": [2.035, 2.035]}, "sum_of_those_bonds'_orders": 0.95, "ligand's_intrinsic_charge_e": -0.36}], "angles_degrees": {"N–Pt–N": [92, 93, 158]}, "centre's_charge_e": {"intrinsic": 0.71, "Bader": 0.78}, "dipole_moment_D": 0.0, "highest_filled_level_eV": -4.35, "orbital_gap_eV": 3.86, "zero_point_energy_kJ_per_mol": 1030.4, "entropy_at_298_K_J_per_mol_K": 618, "strongest_harmonic_infrared_bands_[cm⁻¹,km/mol]": [[1430, 130], [1549, 601], [1589, 449], [1627, 390], [3021, 310]], "atoms_Å": "Pt 0.000 0.000 0.000; C 2.395 -3.544 0.926; C 1.981 -2.195 0.405; N 0.705 -1.859 0.432; C -0.167 -2.713 1.228; C 3.013 -1.378 -0.058; C 2.942 -0.057 -0.500; C 4.215 0.521 -1.054; N 1.853 0.689 -0.481; C 1.903 1.918 -1.263; H 2.273 -3.601 2.010; H 1.793 -4.345 0.494; H 3.441 -3.734 0.696; H -1.131 -2.232 1.347; H 0.244 -2.865 2.230; H -0.323 -3.699 0.778; H 3.996 -1.827 -0.076; H 4.144 0.665 -2.135; H 5.050 -0.150 -0.860; H 4.441 1.494 -0.615; H 2.561 2.675 -0.824; H 0.905 2.334 -1.344; H 2.253 1.720 -2.280; C -2.330 3.611 0.829; C -1.952 2.225 0.382; N -0.677 1.888 0.342; C 0.249 2.797 1.006; C -3.013 1.379 0.058; C -2.971 0.028 -0.287; C -4.280 -0.586 -0.701; N -1.881 -0.718 -0.293; C -1.985 -2.002 -0.974; H -1.763 4.376 0.296; H -2.130 3.748 1.895; H -3.390 3.785 0.662; H 1.221 2.324 1.090; H 0.369 3.746 0.473; H -0.088 3.025 2.021; H -3.995 1.828 0.078; H -4.288 -0.812 -1.770; H -4.470 -1.523 -0.174; H -5.099 0.099 -0.498; H -2.607 -2.721 -0.431; H -2.410 -1.881 -1.974; H -0.995 -2.426 -1.095"}}, {"species": "Pt(nacnac)", "name": "(N,N'-dimethyl-2,4-pentanediiminato)platinum", "formula": "C7H13N2Pt", "spin": "doublet", "⟨S²⟩_in_ωB97M-V": 0.755, "spins_tried": ["doublet", "quartet"], "starts_relaxed": {"by the learned potential": 30, "by DFT, until clearly higher": 2}, "in_PBE0-D3(BJ)": {"bonds_to_the_centre": [{"ligand": "nacnac", "count": 1, "binds": "by 2 of its 2 possible donor atoms", "distances_Å": {"Pt–N": [1.975, 1.975]}, "sum_of_those_bonds'_orders": 1.26, "ligand's_intrinsic_charge_e": -0.33}], "angles_degrees": {"N–Pt–N": [105]}, "centre's_charge_e": {"intrinsic": 0.33, "Bader": 0.31}, "centre's_intrinsic_spin_population": 0.68, "dipole_moment_D": 0.87, "highest_filled_level_eV": -4.78, "orbital_gap_eV": 3.26, "zero_point_energy_kJ_per_mol": 507.8, "entropy_at_298_K_J_per_mol_K": 461, "strongest_harmonic_infrared_bands_[cm⁻¹,km/mol]": [[1428, 166], [1469, 83], [1534, 439], [1594, 136], [3011, 156]], "atoms_Å": "Pt 0.000 0.000 0.000; C -2.155 2.981 2.104; C -1.517 2.121 1.048; N -0.805 1.078 1.446; C -0.652 0.784 2.855; C -1.731 2.502 -0.289; C -1.311 1.967 -1.520; C -1.766 2.689 -2.758; N -0.557 0.890 -1.673; C -0.185 0.431 -2.994; H -2.705 3.802 1.652; H -2.847 2.402 2.719; H -1.404 3.402 2.777; H -0.155 1.600 3.390; H -1.615 0.593 3.340; H -0.041 -0.109 2.971; H -2.343 3.386 -0.391; H -2.373 3.552 -2.500; H -0.914 3.034 -3.349; H -2.358 2.034 -3.402; H 0.429 -0.463 -2.905; H -1.061 0.174 -3.599; H 0.398 1.182 -3.539"}}, {"species": "nacnac", "name": "the neutral radical of the N,N'-dimethyl-2,4-pentanediiminato ligand", "formula": "C7H13N2", "smiles": "C[N]C(C)=CC(C)=NC", "spin": "doublet", "⟨S²⟩_in_ωB97M-V": 0.799}], "run_times": ["search over shapes, conformers and spins, with the learned potential OrbMol-v2, 3 runs (22 to 45 atoms): 84 to 795 s each on 4 vCPUs (AMD EPYC).", "PBE0-D3(BJ) relaxations and vibrations, in the DFT code (45 atoms): 738 s on 32 vCPUs (AMD EPYC).", "single points in four functionals, with PBE0's charges and bond orders, in the DFT code (45 atoms): 406 s on 32 vCPUs (AMD EPYC).", "PBE0-D3(BJ) relaxations and vibrations, in the DFT code (23 atoms): 529 s on 16 vCPUs (AMD EPYC).", "single points in four functionals, with PBE0's charges and bond orders, in the DFT code (23 atoms): 389 s on 16 vCPUs (AMD EPYC).", "PBE0-D3(BJ) relaxations and vibrations, in the DFT code (22 atoms): 94 s on 8 vCPUs (AMD EPYC).", "single points in four functionals, with PBE0's charges and bond orders, in the DFT code (22 atoms): 58 s on 8 vCPUs (AMD EPYC).", "PBE0 single points without and with spin–orbit coupling, in the DFT code (45 atoms): 56 s on 16 vCPUs (AMD EPYC).", "PBE0 single points without and with spin–orbit coupling, in the DFT code, 2 runs (22 to 23 atoms): 46 to 194 s each on 8 vCPUs (AMD EPYC).", "PBE0-D3(BJ) single points of the two unrelaxed fragments, in the DFT code (23 atoms): 38 s on 16 vCPUs (AMD EPYC)."]}